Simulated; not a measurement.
{"formula": "Sr3SbBO3", "space_group": "P6_3/mmc", "property": "effective masses", "method": {"name": "r²SCAN without spin–orbit coupling or phonons, as the bare bands' conductivity masses, averaged over each edge's carriers at 300 K", "program": "The DFT code and BoltzTraP2 26.3.1", "known_error": "We have no test on bands as narrow as its holes', whose masses depend strongly on the functional, and whose real carriers often hop as small polarons, while in our tests the electrons' masses of 12 semiconductors were 8% off HSE06's."}, "notes": ["A carrier's mass is the harmonic mean over directions.", "The distance to the next band is the least at one k-point, among the states within 0.1 eV of the edge.", "Spin–orbit coupling on its heavy atoms can change the masses markedly.", "The remaining notes are on the crystal's structure and ground state.", "The gap in r²SCAN is typically 20 to 30% too narrow, by our tests.", "With spin–orbit coupling a gap in r²SCAN is usually too narrow, so it needn't be nearer the real one than the gap without."], "structure": {"cell": {"a": 5.344, "c": 13.673}, "sites": [["Sr", "2b", 0, 0, 0.25], ["Sr", "4f", "1/3", "2/3", 0.6112], ["Sb", "2a", 0, 0, 0], ["B", "2c", "1/3", "2/3", 0.25], ["O", "6h", 0.4829, 0.9658, 0.25]], "relaxed_in": "r²SCAN", "starting_structure": "a calculated one, made by putting other elements into a structure from the Materials Project or the Crystallography Open Database and relaxing it with the learned potential PET-OMat"}, "values": {"electron_mass_mₑ": 0.86, "electron_masses_by_direction_mₑ": {"in the ab plane": 0.69, "along c": 1.8}, "electron_density_of_states_mass_mₑ": 2.0, "effective_density_of_conduction_states_at_300_K_per_cm3": 6.8e+19, "conduction_bottom_at": "M", "distance_to_the_next_conduction_band_eV": 0.03, "hole_mass_mₑ": 3.5, "hole_masses_by_direction_mₑ": {"in the ab plane": 3.1, "along c": 5.0}, "hole_density_of_states_mass_mₑ": 6.9, "effective_density_of_valence_states_at_300_K_per_cm3": 4.5e+20, "valence_top_at": "Γ", "distance_to_the_next_valence_band_eV": 0.0}, "ground_state": {"method": "r²SCAN", "program": "dft", "energy_above_hull_meV_per_atom": 0, "magnetic_order": "none"}, "notes_on_the_results": {"notes": ["Two bands meet at the valence top."]}, "run_times": {"this_property": ["r²SCAN single point with band energies (16 atoms, 50 k-points, bands at 20 k-points): 12 s on 4 vCPUs (AMD EPYC).", "r²SCAN single point with band energies, 5 runs (16 atoms, 50 k-points): from 8 s (bands at 41 k-points) to 21 s (bands at 320 k-points) on 16 vCPUs (AMD EPYC), summing to 79 s.", "BoltzTraP2, band interpolation and Boltzmann transport (16 atoms, 8 bands, 403 irreducible k-points): 18 s on 4 vCPUs (AMD EPYC).", "Together these used 23 vCPU-minutes."]}}